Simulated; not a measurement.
{"formula": "InGaS3", "space_group": "Cmc2_1", "property": "point defect", "of": {"defect": "Mg on Ga's site"}, "method": {"name": "r²SCAN+rVV10 supercell at one k-point, searched from several starting structures in PBEsol, corrected for its size, and set against HSE06's band edges", "program": "VASP 6.6.1, with our DFT code for the band edges and the permittivity, and pydefect 0.10.1 for the correction", "known_error": "Twenty-four acceptors' levels were 0.26 eV from measured ones on average, and mostly too deep, and localised holes were up to 0.8 eV too deep; formation energies were 0.5 eV off for Schottky and Frenkel pairs, nearly all in halides, and a like calculation of neutral oxygen vacancies was 0.8 eV off."}, "notes": ["Charges from +3 to −1 were calculated, in a supercell of 50 atoms whose images lie 9.7 Å apart. There, at one mean-value k-point, away from Γ, VASP relaxed 18 defect structures with PBEsol, and then, with r²SCAN+rVV10, the best at each charge that the defect held. A relaxation stops, often at its first step in the second functional, once it is predicted to gain under 4 meV more in the first or 8 meV in the second, and that gain is counted. One that runs out of steps may have up to 50 meV left. The size correction (after Kumagai and Oba) uses a static permittivity of 6.7 to 12.6 by axis.", "The remaining notes are on the crystal's structure and ground state.", "The gap in r²SCAN+rVV10 is typically 20 to 30% too narrow, by our tests."], "structure": {"cell": {"a": 3.763, "b": 19.235, "c": 6.157}, "sites": [["In", "4a", 0, 0.1667, 0], ["Ga", "4a", 0, 0.3856, 0.0555], ["S", "4a", 0, 0.0646, 0.7064], ["S", "4a", 0, 0.2797, 0.2402], ["S", "4a", 0, 0.3969, 0.6948]], "relaxed_in": "r²SCAN+rVV10", "starting_structure": "a calculated one from the Materials Project"}, "values": {"host_band_gap_eV": 2.77, "stable_charges": [3, 1, 0, -1], "further_charges_may_be_stable": true, "transition_levels": [{"charges": "+3/+1", "above_valence_band_eV": 0.36, "below_conduction_band_eV": 2.41}, {"charges": "+1/0", "above_valence_band_eV": 0.51, "below_conduction_band_eV": 2.26}, {"charges": "0/-1", "above_valence_band_eV": 0.61, "below_conduction_band_eV": 2.16, "kind": "hole localised at the defect"}], "formation_energy_with_fermi_level_at_valence_band_top_eV": {"+3": 0.48, "+2": 0.89, "+1": 1.2, "0": 1.7, "-1": 2.31}, "formation_energy_with_fermi_level_in_mid_gap_eV": 0.93, "growth_for_these_energies": {"favours_the_defect": "most", "chemical_potentials_from_elements_at_0_K_eV": {"Mg": -3.49, "Ga": -2.07}, "in_equilibrium_with": ["elemental S", "solid MgGa₂S₄ from the Materials Project", "solid MgIn₂S₄ from the Materials Project"]}, "unpaired_electrons": {"+3": 0, "+1": 0, "0": 1, "-1": 0}, "capture_of_a_carrier": {"charge_before": 0, "captures": "electron", "zero_phonon_line_eV": 2.16, "relaxation_energy_eV": 0.52, "mean_phonon_energy_meV": 27, "huang_rhys_factor": 19.5, "classical_barrier_to_nonradiative_capture_eV": 1.31, "emission_peak_if_radiative_eV": 1.64, "emission_width_at_300_K_eV": 0.4}}, "ground_state": {"method": "r²SCAN+rVV10", "program": "our DFT code", "energy_above_hull_meV_per_atom": 0, "magnetic_order": "none"}, "notes_on_the_results": {"notes": ["Aligned by the mean electrostatic potential, HSE06's valence-band top lies 0.38 eV below r²SCAN+rVV10's, and its conduction-band bottom 0.14 eV above r²SCAN+rVV10's, whose gap is 2.26 eV with the supercell's settings. Unless it is said below, a deep level stays put while those edges move, so its depth changes by that edge's shift.", "The level (+3/+1) takes more than one electron at once, but there the charge +2 lies 0.05 eV higher, so near that a negative U isn't shown. At the level (0/−1) the hole is localised on a single S (one with 1 Ga, 1 In and 1 Mg neighbours). Its energy is taken from the orbital that it empties, in the distorted cell with that orbital filled, since r²SCAN would spread it out, and moves with the valence-band top from r²SCAN to HSE06.", "At a charge of −1, it has 4 S at 2.35 to 2.47 Å, where Ga had 4 S at 2.23 to 2.33 Å. At a charge of +1, it has 5 S at 2.39 to 2.80 Å, where Ga had 4 S at 2.23 to 2.33 Å, and lies 1.1 Å off the site, and 2 S atoms have moved 0.8 to 1.0 Å off their sites, and two S have formed a bond of 2.11 Å. At a charge of +3, it has 4 S at 2.31 to 2.57 Å, where Ga had 4 S at 2.23 to 2.33 Å, and lies 0.6 Å off the site, and one S atom has moved 2.1 Å off its site, and two S have formed a bond of 2.05 Å. At a charge of 0 the defect has the localised hole. 55% of its orbital is on one S, with 22% in all on two more S nearby. The first S's bond to Ga, of 2.25 Å, lengthens by 0.06 Å, its bond to Mg, of 2.42 Å, lengthens by 0.05 Å, and its bond to In, of 2.61 Å, lengthens by 0.11 Å.", "At a charge of 0 the defect can capture an electron from the conduction-band bottom, which frees 2.16 eV. The atoms then move, by 3.2 amu^½ Å in mass-weighted distance, and give 0.52 eV to phonons, so the emission peaks at 1.64 eV. Of that relaxation, 0.13 eV is the correction for the cell's size, mostly for the ions' polarisation beyond it. The motion and its forces are only those within the cell. By the forces that set off that motion, the phonons' mean energy is 27 meV, and so the Huang–Rhys factor is 19. That makes the band 0.28 eV wide at half its height in the cold, and 0.40 eV at 300 K. The two states' parabolas cross 1.3 eV up, which is the classical barrier to capture without light. Any error in HSE06's gap passes into these energies. Stiff modes rule the phonons' mean energy, so the Huang–Rhys factor is a lower bound. In our tests in GaN, this method's emission peaks were 0.15 to 0.9 eV too low.", "With the Fermi level less than 0.46 eV below the conduction-band bottom its energy is below zero, so it would form until it had pushed the Fermi level back.", "The level (+3/+1) lies inside r²SCAN's own valence band, and would leave the gap if it moved with that edge to HSE06's. The charge 0 is stable by only 0.05 eV, which is within this method's error, so it may not be stable at all. This Mg has no valence electron left to give once the defect's charge is −1, so at +1 and +3 the further holes are on the host's atoms. Only the nearest neighbours are listed, so longer bonds may be left out. HSE06 often makes so wide a gap too narrow, by a few tenths of an eV or, in the widest, by over 2 eV, so levels may lie further from one edge or both than is given, and one just inside the true gap may be missed. The edges' error also passes into the formation energies of charged states, and of those with a shallow or localised carrier."]}, "run_times": {"this_property": ["Our DFT code, r²SCAN single point, 2 runs (10 atoms): 9 s (40 k-points) and 22 s (200 k-points) on 4 vCPUs (AMD EPYC).", "Our DFT code, r²SCAN single point with band energies, 3 runs (10 atoms): from 12 s (40 k-points, bands at 14 k-points) to 25 s (40 k-points, bands at 63 k-points) on 4 vCPUs (AMD EPYC), summing to 50 s.", "Our DFT code, HSE06 single point with band energies (10 atoms, 48 k-points, bands at 4 k-points): 66 s on 16 vCPUs (AMD EPYC).", "Our DFT code, r²SCAN DFPT Γ-point phonons, permittivity and Born charges with their ground state (10 atoms, 60 k-points, further k-points of its own for the field's response): 38 s on 16 vCPUs (AMD EPYC).", "pydefect, finite-size charge corrections, 27 runs: 2 to 3 s each on 4 vCPUs (AMD EPYC), summing to 62 s.", "Its runs, timed or not, include those on the perfect crystal, and any on an element, but not those behind its hull of competing phases."]}}